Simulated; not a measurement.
{"formula": "Tl2SiTe3", "space_group": "P-1", "property": "electric field gradients and quadrupole couplings", "method": {"name": "r²SCAN+rVV10", "program": "dft", "known_error": "In our tests on 74 crystals, 83 quadrupole couplings of various elements lay typically 10% from the measured ones, and within 25% four times in five, though small ones can be far off."}, "notes": ["The gradients are for atoms at rest. Vzz is the tensor's principal value of largest size. A site's number counts its element's sites in the structure's order.", "Spin–orbit coupling is left out, which can move the gradients at and beside Tl and Te. In our tests it moved some heavy elements' by next to nothing, and Bi's in Bi₂Se₃ by over half.", "We haven't compared a gradient at Tl1 and Tl2 with measurement, so the known error doesn't cover it.", "The remaining notes are on the crystal's structure and ground state.", "Without spin–orbit coupling, a narrow gap in r²SCAN+rVV10 of a compound of Sb, Te, Hg or Tl can be too wide as well as too narrow."], "caution": "Some of these results are doubtful; see the notes after them.", "structure": {"cell": {"a": 7.268, "b": 7.342, "c": 9.07, "alpha": 91.07, "beta": 110.03, "gamma": 114.49}, "sites": [["Tl", "2i", 0.1121, 0.4563, 0.3363], ["Tl", "2i", 0.2339, 0.1728, 0.8944], ["Si", "2i", 0.428, 0.0535, 0.312], ["Te", "2i", 0.2259, 0.9619, 0.503], ["Te", "2i", 0.2261, 0.7771, 0.0744], ["Te", "2i", 0.489, 0.5953, 0.7373]], "relaxed_in": "r²SCAN+rVV10", "starting_structure": "a calculated one from the Alexandria database"}, "values": {"sites": {"Tl1": {"Vzz_1e21_V_per_m2": 8.35, "asymmetry": 0.75}, "Tl2": {"Vzz_1e21_V_per_m2": -9.07, "asymmetry": 0.77}, "Si": {"Vzz_1e21_V_per_m2": -1.7, "asymmetry": 0.85, "Vzz_axis": "at 30° to its shortest bond (to Te)"}, "Te1": {"Vzz_1e21_V_per_m2": -43.7, "asymmetry": 0.59}, "Te2": {"Vzz_1e21_V_per_m2": 40.5, "asymmetry": 0.21}, "Te3": {"Vzz_1e21_V_per_m2": 40.1, "asymmetry": 0.21}}}, "ground_state": {"method": "r²SCAN+rVV10", "program": "dft", "energy_above_hull_meV_per_atom": 22, "magnetic_order": "none"}, "notes_on_the_results": {"notes": ["By Löwdin's projections, Si's p orbital along the axis of Vzz holds 0.86 electrons, and the two across it 0.82 each on average. These counts move charge from anions to cations, so they compare only between sites with like neighbours, and to about 0.03 electron. In our tests an imbalance of under 0.2 electron followed the gradient poorly.", "Where the asymmetry is near 1, Vzz's sign and axis say little.", "The remaining notes are on the crystal's structure and ground state.", "The crystal lies 22 meV per atom above another structure of this formula, one built by analogy with a form of Tl₂GeTe₃, in space group Pnma."]}, "run_times": {"this_property": ["r²SCAN+rVV10 single point with electric field gradients (12 atoms, 100 k-points): 15 s on 16 vCPUs (Intel Xeon).", "r²SCAN+rVV10 single point (12 atoms, 100 k-points): 32 s on 16 vCPUs (Intel Xeon).", "Together these used 13 vCPU-minutes."]}}